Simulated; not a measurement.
{"formula": "Ba4SrSn3O12", "space_group": "Im-3m", "property": "plasma frequency and Fermi velocity", "method": {"name": "r²SCAN", "program": "The DFT code and BoltzTraP2 26.3.1", "known_error": "In our tests on 28 metals, its plasma frequencies missed the measured ones by 13% in the median and were mostly too high, most of all in the magnets Fe and FeSn, at 1.7 and 2.6 times the measured."}, "notes": ["BoltzTraP2 interpolated the bands from 84 irreducible k-points. The sums over the Fermi surface are at 300 K, without spin–orbit coupling. The plasma frequency is Drude's, unscreened. All electrons are taken to have one mean free path λ, which isn't calculated. Correlations that make electrons heavier are left out.", "These are the figures of the magnetic order that is given, and can change much with that order.", "The remaining notes are on the crystal's structure and ground state.", "r²SCAN can give a metal moments that are too large, or that the real one lacks, and can choose the wrong order."], "caution": "The crystal's structure or ground state is in some doubt; see the notes after the results.", "values": {"plasma_frequency_eV": 1.24, "rms_fermi_velocity_1e5_m_per_s": 1.25, "resistivity_times_mean_free_path_1e-16_ohm_m2": 43.0, "spin_polarisation_of_current_percent": -100}, "structure": {"cell": {"a": 8.549}, "sites": [["Ba", "8c", 0.25, 0.25, 0.25], ["Sr", "2a", 0, 0, 0], ["Sn", "6b", 0, 0.5, 0.5], ["O", "12d", 0.25, 0, 0.5], ["O", "12e", 0.2718, 0, 0]], "relaxed_in": "r²SCAN", "starting_structure": "a calculated one from the Alexandria database"}, "ground_state": {"method": "r²SCAN", "program": "dft", "energy_above_hull_meV_per_atom": 126, "magnetic_order": "ferromagnetic", "kind_of_order_is_decided_in_this_method": false}, "notes_on_the_results": {"notes": ["The mean plasma frequency is 0.01 eV for the majority spin and 1.24 eV for the minority spin, which add in squares. In these sums the two spins have 0.00 and 0.59 states per eV and atom. With one relaxation time, the current's spin polarisation is 100%, in favour of the minority spin.", "The remaining notes are on the crystal's structure and ground state.", "The magnetic order is undecided, since the lowest states are too close to rank with confidence.", "The ground state's Fermi level lies about 0.3 eV below a gap of about 3.6 eV, with 2 holes between them for every 20 atoms. The crystal's carriers and moments are those of holes in its anions' p bands. A functional without exact exchange spreads such holes too far, and so can a hybrid on the same symmetric structure. A real crystal would probably trap them, on single anions or in bonds between two, and not be a magnetic metal."]}, "run_times": {"this_property": ["r²SCAN single point with band energies, 5 runs (20 atoms, 256 k-points, spin-polarised): from 10 s (bands at 35 k-points) to 68 s (bands at 320 k-points) on 16 vCPUs, summing to 3.0 min.", "BoltzTraP2, band interpolation and Boltzmann transport, 3 runs (20 atoms, 17 bands): from 5 s (35 irreducible k-points) to 6 s (20 irreducible k-points) on 4 vCPUs (AMD EPYC), summing to 16 s.", "Together these used 49 vCPU-minutes."]}}